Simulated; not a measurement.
{"formula": "Tl2Nb3Br9", "space_group": "C2/m", "property": "effective masses", "method": {"name": "r²SCAN+rVV10 without spin–orbit coupling or phonons, as the bare bands' conductivity masses, averaged over each edge's carriers at 300 K", "program": "The DFT code and BoltzTraP2 26.3.1"}, "notes": ["A carrier's mass is the harmonic mean over directions.", "The distance to the next band is the least at one k-point, among the states within 0.1 eV of the edge.", "A density-of-states mass gives the effective density of states at 300 K, and can lie under the conductivity mass where a band isn't parabolic.", "Spin–orbit coupling on its heavy atoms can change the masses markedly.", "Coordinates of k are in the reciprocal axes of the conventional cell."], "caution": "Some of these results are doubtful; see the notes after them.", "structure": {"cell": {"a": 11.175, "b": 16.192, "c": 10, "beta": 117.56}, "sites": [["Tl", "8j", 0.097, 0.1541, 0.3353], ["Nb", "4i", 0.3978, 0, 0.1311], ["Nb", "8j", 0.1304, 0.4092, 0.1392], ["Br", "4g", 0, 0.2767, 0], ["Br", "4i", 0.1752, 0, 0.6578], ["Br", "4i", 0.258, 0, 0.3016], ["Br", "8j", 0.0356, 0.3881, 0.3299], ["Br", "8j", 0.1936, 0.2161, 0.6736], ["Br", "8j", 0.2167, 0.1126, 0.9906]], "relaxed_in": "r²SCAN+rVV10", "starting_structure": "a measured one from the Crystallography Open Database"}, "values": {"electron_mass_mₑ": 9.3, "electron_masses_by_direction_mₑ": {"at 11° from [101]": 6.6, "at 4° from [10−1]": 12, "along b": 12}, "electron_density_of_states_mass_mₑ": 12, "effective_density_of_conduction_states_at_300_K_per_cm3": 1e+21, "conduction_bottom_at": "near k = (0.17, 1, 0.19)", "distance_to_the_next_conduction_band_eV": 0.0, "hole_mass_mₑ": 3.9, "hole_masses_by_direction_mₑ": {"along b": 2.2, "at 5° from a": 3.9, "at 5° from the normal to the ab plane": 18}, "hole_density_of_states_mass_mₑ": 3.3, "effective_density_of_valence_states_at_300_K_per_cm3": 1.5e+20, "valence_top_at": "Γ", "distance_to_the_next_valence_band_eV": 0.82}, "ground_state": {"method": "r²SCAN+rVV10", "program": "dft", "energy_above_hull_meV_per_atom": 0, "magnetic_order": "none"}, "notes_on_the_results": {"notes": ["The interpolation failed our checks on a uniform k-mesh of 72 points, so these masses are from one of 192, with any finer points near the band edges.", "The remaining notes are on the crystal's structure and ground state.", "At its size, the gap in r²SCAN+rVV10 is typically 20 to 40% too narrow, by our tests, and can be under half the real one."], "on_the_method": {"known_error": "We have no test on bands as narrow as its electrons' and holes', whose masses depend strongly on the functional, and whose real carriers often hop as small polarons."}}, "run_times": {"this_property": ["r²SCAN+rVV10 single point with band energies, 13 runs (28 atoms, 18 k-points): from 9 s (bands at 1 k-point) to 2.8 min (bands at 766 k-points) on 16 vCPUs (AMD EPYC), summing to 14 min.", "BoltzTraP2, band interpolation and Boltzmann transport (28 atoms, 9 bands, 430 irreducible k-points): 4 s on 4 vCPUs (AMD EPYC).", "BoltzTraP2, band interpolation and Boltzmann transport (28 atoms, 9 bands, 1,426 irreducible k-points): 45 s on 32 vCPUs (Intel Xeon).", "Together these used 4.2 vCPU-hours."]}}